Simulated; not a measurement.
{"formula": "FeSb2S4", "space_group": "Pnma", "property": "sound speeds, the Debye temperature, and rough estimates of the thermal conductivity", "method": {"name": "Christoffel's equation for sound, starting from the crystal as relaxed in PBE+D3", "program": "dft", "run_in": "PBE+D3", "by_quantity": ["Debye temperature, longitudinal speed of sound, transverse speed of sound: PBE+D3, from the elastic constants"], "in_general": "The elastic constants, from strained cells in the ground state's own method, give the speeds and the Debye temperature. Cahill's model gives the conductivity of a glass, and Slack's formula a rough one for the crystal, with no scattering calculated and the anharmonicity guessed from Poisson's ratio. In our test on 51 measured crystals, with r²SCAN's elastic constants, Slack's was typically off by a factor of 2.6, either way. The ground state's own program gives the stresses. Our own scripts fit the elastic constants to them, and apply the published formulas."}, "structure": {"cell": {"a": 11.013, "b": 3.611, "c": 13.388}, "sites": [["Fe", "4c", 0.167, 0.25, 0.1592], ["Sb", "4c", 0.0335, 0.25, 0.6062], ["Sb", "4c", 0.3513, 0.25, 0.4149], ["S", "4c", 0.095, 0.25, 0.3118], ["S", "4c", 0.2163, 0.25, 0.7173], ["S", "4c", 0.2681, 0.25, 0.0132], ["S", "4c", 0.4408, 0.25, 0.5972]], "relaxed_in": "PBE+D3", "starting_structure": "a measured one from the Crystallography Open Database"}, "values": {"longitudinal_sound_speed_of_a_polycrystal_in_km/s": 4.5, "shear_sound_speed_of_a_polycrystal_in_km/s": 2.54, "Debye_mean_of_the_sound_speeds_in_km/s": 2.8, "highest_sound_speed_in_any_direction_in_km/s": 5.32, "lowest_sound_speed_in_any_direction_in_km/s": 2.19, "acoustic_impedance_of_a_polycrystal_in_MRayl": 24.0, "Debye_temperature_from_the_elastic_constants_in_K": 312, "least_lattice_thermal_conductivity_at_300_K_by_Cahill's_model_in_W/(m_K)": 0.7, "lattice_thermal_conductivity_at_300_K_by_Slack's_formula_in_W/(m_K)": 2.3}, "notes_on_the_results": {"notes": ["Sound, from the elastic constants by the DFT code's PBE+D3: in a polycrystal 4.50 km/s lengthwise and 2.54 in shear, from a bulk modulus of 62.2 GPa, a shear modulus of 34.4 GPa and a density of 5.34 g/cm³. Its acoustic impedance is 24.0 MRayl.", "The three waves' speeds in km/s are 4.11, 2.74 and 2.35 along a; 5.32, 2.78 and 2.74 along b; 3.98, 2.78 and 2.35 along c. Over all directions they range from 2.19 to 5.32.", "Debye temperature: 312 K, from a mean speed of 2.80 km/s, which is over the single crystal's directions and weights the slowest waves most.", "Cahill's model gives 0.70 W/(m K) at 300 K for the conductivity that its lattice would have as a glass, which is roughly the least that it could have.", "Slack's formula gives 2.3 W/(m K) at 300 K, for 28 atoms in the primitive cell and a Grüneisen parameter of 1.58, which is only guessed from Poisson's ratio, 0.27. No scattering of phonons was calculated."]}, "run_times": {"this_calculation": ["PBE+D3 relaxation in a fixed cell for the elastic constants, 7 runs (28 atoms, 570 k-points): from 73 s (3 steps) to 16 min (8 steps) on 16 vCPUs, summing to 54 min.", "PBE+D3 single point for the elastic constants (28 atoms, 570 k-points): 43 s on 16 vCPUs (AMD EPYC).", "Together these used 15 vCPU-hours."]}}